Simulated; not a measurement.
{"formula": "Sr3B2S6", "space_group": "C2/c", "property": "point defect", "of": {"defect": "interstitial S"}, "method": {"name": "HSE06 supercell at one k-point, with the atoms held where r²SCAN left them after a search in PBEsol, and corrected for its size", "program": "VASP 6.6.1, with our DFT code for the band gap and the permittivities, and pydefect 0.10.1 for the correction"}, "notes": ["Charges from 0 to −2 were calculated, in a supercell of 66 atoms whose images lie 10.2 Å apart. There, at one mean-value k-point, away from Γ, VASP relaxed nine defect structures with PBEsol, and then, with r²SCAN, the best at each charge that the defect held. A relaxation stops, often at its first step in the second functional, once it is predicted to gain under 4 meV more in the first or 8 meV in the second, and that gain is counted. One that runs out of steps may have up to 50 meV left. The size correction (after Kumagai and Oba) uses a static permittivity of 8.8 to 9.2 by axis.", "Only its likeliest places were calculated, so a lower one may have been missed. Only the nearest neighbours are listed, so longer bonds may be left out.", "The remaining notes are on the crystal's structure and ground state.", "The gap in r²SCAN is typically 20 to 30% too narrow, by our tests."], "caution": "Some of these results are doubtful; see the notes after them.", "structure": {"cell": {"a": 10.241, "b": 6.646, "c": 15.512, "beta": 102.3}, "sites": [["Sr", "4e", 0, 0.0192, 0.25], ["Sr", "8f", 0.1628, 0.4862, 0.5868], ["B", "8f", 0.1386, 0.3967, 0.8649], ["S", "8f", 0.0744, 0.2027, 0.9294], ["S", "8f", 0.111, 0.3416, 0.3923], ["S", "8f", 0.2218, 0.3069, 0.7801]], "relaxed_in": "r²SCAN", "starting_structure": "a measured one from the Crystallography Open Database"}, "values": {"host_band_gap_eV": 3.3, "stable_charges": [0, -2], "further_charges_may_be_stable": true, "transition_levels": [{"charges": "0/-2", "above_valence_band_eV": 1.79, "below_conduction_band_eV": 1.51}]}, "ground_state": {"method": "r²SCAN", "program": "our DFT code", "energy_above_hull_meV_per_atom": 0, "magnetic_order": "none"}, "notes_on_the_results": {"notes": ["VASP then ran HSE06 on four of the defect's structures and on the perfect cell, with the atoms held. Those are the states that were stable in r²SCAN or might become so, and the hybrid hasn't tested any other charge. The valence-band top is the perfect cell's highest level, moved by r²SCAN's step from its k-point to the true top, and the gap of 3.3 eV is HSE06's by our DFT code.", "As the Fermi level rises through the gap, the defect's charge goes from 0 to −2. (0/−2) lies 1.79 eV above the valence-band top and 1.51 eV below the conduction-band bottom. It takes more than one electron at once (negative U), and there the charge −1 lies 0.54 eV higher. No positive state was found to be stable in the gap.", "Counting from the valence-band top, the study from r²SCAN's energies, in the same gap, has (0/−2) at 1.79 eV.", "At a charge of −2, it has 1 B at 1.89 Å, and one S atom has moved 1.5 Å away from it. At a charge of 0, it has 1 B at 1.95 Å and 1 S at 2.07 Å, and one S atom has moved 0.9 Å away from it.", "No run was made at a positive charge, since the search stops where PBEsol shows no level of the defect's own for more holes, so such a state isn't ruled out.", "HSE06 often makes so wide a gap too narrow, by a few tenths of an eV or, in the widest, by over 2 eV, so levels may lie further from one edge or both than is given, and one just inside the true gap may be missed."], "on_the_method": {"known_error": "This sort of defect wasn't checked systematically, but donors' levels deeper than 0.1 eV were 0.3 eV from measured ones on average, and anion vacancies' 0.5 eV."}}, "run_times": {"this_property": ["Our DFT code, r²SCAN single point (22 atoms, 24 k-points): 12 s on 4 vCPUs (AMD EPYC).", "Our DFT code, HSE06 single point with band energies (22 atoms, 30 k-points, bands at 4 k-points): 2.3 min on 32 vCPUs (AMD EPYC).", "Our DFT code, r²SCAN single point with band energies (22 atoms, 36 k-points, bands at 4 k-points): 18 s on 4 vCPUs (AMD EPYC).", "Our DFT code, r²SCAN DFPT Γ-point phonons, permittivity and Born charges with their ground state (22 atoms, 32 k-points, further k-points of its own for the field's response): 81 s on 16 vCPUs (AMD EPYC).", "pydefect, finite-size charge corrections, 18 runs: 2 to 5 s each on 4 vCPUs (AMD EPYC), summing to 51 s.", "Its runs, timed or not, include those on the perfect crystal, and the semilocal search for the defect's structures."]}}